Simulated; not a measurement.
{"formula": "InAl3Sb4", "space_group": "P-43m", "property": "large polarons", "method": {"name": "r²SCAN+rVV10, by Fröhlich's model and Feynman's solution of it, from the band masses, the Born charges and the vibrations at Γ, with the response to a field in r²SCAN", "program": "dft", "known_error": "In our tests on six simple semiconductors and halides, the electrons' coupling lay within 20% of the value that follows from measurements in five (listed by Devreese, arXiv:cond-mat/0004497) and was half of it in CuCl (whose measured phonon we took from memory), and holes, edges of d or f bands and compounds of Pb, Bi or Po weren't tested."}, "notes": ["Spin–orbit coupling is left out. Where the edge is made of the p, d or f levels of In or Sb, it can change a mass severalfold, and the other values change with the mass.", "Masses are in electron masses, at the polar phonons' energy from each band edge, and α is the Fröhlich coupling. The model leaves out short-range forces, which can trap a carrier whatever its α.", "The remaining notes are on the crystal's structure and ground state.", "Without spin–orbit coupling, a narrow gap in r²SCAN+rVV10 of a compound of Sb, Te, Hg or Tl can be too wide as well as too narrow.", "With spin–orbit coupling a gap in r²SCAN+rVV10 is usually too narrow, so it needn't be nearer the real one than the gap without."], "caution": "Some of these results are doubtful; see the notes after them.", "values": {"electron_frohlich_coupling": null, "electron_polaron_binding_meV": null, "electron_polaron_mass_m_e": null, "hole_frohlich_coupling": 0.154, "hole_polaron_binding_meV": 4.9, "hole_polaron_mass_m_e": 0.45, "mean_longitudinal_polar_phonon_meV": 32}, "structure": {"cell": {"a": 6.245}, "sites": [["In", "1a", 0, 0, 0], ["Al", "3c", 0, 0.5, 0.5], ["Sb", "4e", 0.2582, 0.2582, 0.2582]], "relaxed_in": "r²SCAN+rVV10", "starting_structure": "an ordered model of a disordered alloy, made by putting other elements into a structure from the Materials Project or the Crystallography Open Database and relaxing it with the learned potential PET-OMat"}, "ground_state": {"method": "r²SCAN+rVV10", "program": "dft", "energy_above_hull_meV_per_atom": 6, "magnetic_order": "none"}, "notes_on_the_results": {"notes": ["ε∞ is 11.00 and ε₀ is 12.5, and 1/ε∞ − 1/ε₀, as a mean over directions, is 0.0108. The longitudinal polar modes that screen most lie between 23 and 41 meV.", "Electrons, at Γ: the conductivity mass is 0.27, and α uses ⟨√m⟩² = 0.27. Summed over the polar modes, α is 0.12, and with a mean phonon of 32 meV the length √(ħ/2mω) is 20.9 Å. The polaron is bound by 3.8 meV, and its mass is 0.28. None of these numbers for the electrons counts as a value, since in r²SCAN+rVV10 another valley at R, or a flat stretch of the band, lies within 0.05 eV of their edge, and the model leaves that out.", "Holes, at Γ: the conductivity mass is 0.43, and α uses ⟨√m⟩² = 0.45, over 3 bands. Summed over the polar modes, α is 0.15, and with a mean phonon of 32 meV the length √(ħ/2mω) is 16.3 Å. The polaron is bound by 4.9 meV, and its mass is 0.45. With the band's anisotropy, the coupling is taken to add to the polaron's mass as α = 0.17 would in a round band. By direction and band, the masses run from about 0.071 to 2.4 or more, so one mass stands for them only roughly.", "With so narrow a calculated gap, ε∞ and a light band's mass can be far off, and the polarons' values with them."]}, "run_times": {"this_property": ["r²SCAN+rVV10 finite-difference Γ-point phonons with their ground state (8 atoms, 5×5×5 k-mesh): 21 s on 16 vCPUs (AMD EPYC).", "r²SCAN DFPT permittivity and Born charges with their ground state (8 atoms, 5×5×5 k-mesh, 7×7×7 k-mesh for the density and further k-points of its own for the field's response): 26 s on 16 vCPUs (AMD EPYC).", "r²SCAN+rVV10 single point with band energies, 4 runs (8 atoms, 54 k-points): from 5 s (bands at 2 k-points) to 14 s (bands at 49 k-points) on 4 vCPUs (AMD EPYC), summing to 31 s.", "Together these used 15 vCPU-minutes."]}}